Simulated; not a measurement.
{"formula": "PrPdPb", "space_group": "P-62m", "property": "electric field gradients and quadrupole couplings", "method": {"name": "r²SCAN", "program": "our DFT code", "known_error": "In our tests on 74 crystals, 83 quadrupole couplings of various elements lay typically 10% from the measured ones, and within 25% four times in five, though small ones can be far off."}, "notes": ["The gradients are for atoms at rest. Vzz is the tensor's principal value of largest size. A coupling is the size of eQVzz/h, for the isotope's tabulated quadrupole moment Q (Stone, IAEA, INDC(NDS)-0833, 2021). A site's number counts its element's sites in the structure's order.", "Spin–orbit coupling is left out, which can move the gradients at and beside Pb. In our tests it moved some heavy elements' by next to nothing, and Bi's in Bi₂Se₃ by over half.", "We haven't compared a gradient at Pb with measurement, so the known error doesn't cover it.", "In our tests on five metals of lanthanides with 4f in the core, each relaxed in both codes, our DFT code's and VASP's gradients at atoms other than the lanthanide and Pt differed by up to a quarter, and small ones and their asymmetries by more.", "Any hyperfine field from the 4f moments of Pr is left out.", "The remaining notes are on the crystal's structure and ground state.", "Pr is calculated as trivalent, with its 4f electrons held in the core, so their moment and levels are left out. Its PAW file is pslibrary's, regenerated with an added f projector that was set by agreement with VASP.", "The ground state's values with spin–orbit coupling are our DFT code's without it, plus the changes that VASP finds in r²SCAN, since our DFT code can't add it with our PAW files that hold 4f electrons in the core."], "caution": "Some of these results are doubtful; see the notes after them.", "values": {"sites": {"Pr": {"Vzz_1e21_V_per_m2": null}, "Pd1": {"Vzz_1e21_V_per_m2": 0.84, "asymmetry": 0.0, "Vzz_axis": "along c", "isotope": "105Pd", "quadrupole_coupling_size_MHz": 13.4, "highest_NQR_line_MHz": 4.01}, "Pd2": {"Vzz_1e21_V_per_m2": 11.2, "asymmetry": 0.0, "Vzz_axis": "along c", "isotope": "105Pd", "quadrupole_coupling_size_MHz": 179, "highest_NQR_line_MHz": 53.6}, "Pb": {"Vzz_1e21_V_per_m2": 21.3, "asymmetry": 0.3}}}, "structure": {"cell": {"a": 7.821, "c": 4.152}, "sites": [["Pr", "3f", 0.4083, 0, 0], ["Pd", "1a", 0, 0, 0], ["Pd", "2d", "1/3", "2/3", 0.5], ["Pb", "3g", 0.7435, 0, 0.5]], "relaxed_in": "r²SCAN", "starting_structure": "a calculated one from the Materials Project"}, "ground_state": {"method": "r²SCAN", "program": "our DFT code", "energy_above_hull_meV_per_atom": 0, "magnetic_order_without_4f_moments": "none"}, "notes_on_the_results": {"notes": ["In 10²¹ V/m², Vzz comes out as +1.54 (asymmetry 0.57) at Pr. That isn't given as a value, since the 4f electrons are frozen as a round shell, which leaves out their own gradient.", "By Löwdin's projections, Pd1's d orbitals hold 9.30 electrons, and dxy + dx²−y² − (dxz + dyz)/2 − dz² is +0.06, with z along the axis of Vzz; Pd2's d orbitals hold 9.34 electrons, and dxy + dx²−y² − (dxz + dyz)/2 − dz² is +0.01, with z along the axis of Vzz. These counts move charge from anions to cations, so they compare only between sites with like neighbours, and to about 0.03 electron. A positive imbalance makes Vzz more positive, but uneven p orbitals, which aren't counted, often outweigh it.", "The gradient at Pd1 and Pd2 is what is left of large parts that cancel. In our repeats of gradients over 0.3 × 10²¹ V/m² that passed our other checks, our DFT code's and VASP's sizes differed by over a quarter at 3 of 36 sites of Pd and 12 of 55 of Pt.", "At Pb, a coarser mesh of k-points may change the gradient by up to a quarter, or by 0.04 × 10²¹ V/m² where it is small.", "The remaining notes are on the crystal's structure and ground state.", "Learned potentials relaxed some other structures of this formula and put them higher, and DFT didn't calculate them, so one may still be lower."]}, "run_times": {"this_property": ["Our DFT code, r²SCAN single point with electric field gradients (9 atoms, 2,420 k-points): 27 s on 16 vCPUs (AMD EPYC).", "Our DFT code, r²SCAN single point with electric field gradients (9 atoms, 960 k-points): 56 s on 4 vCPUs (AMD EPYC).", "Our DFT code, r²SCAN single point (9 atoms, 588 k-points): 52 s on 4 vCPUs (AMD EPYC).", "Together these used 14 vCPU-minutes."]}}